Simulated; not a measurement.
{"formula": "C8H6CaO5", "space_group": "P2_1/c", "property": "relaxed structure and formation energy", "method": {"name": "r²SCAN+rVV10", "program": "dft", "known_error": "On molecular and organic crystals with hydrogen in our tests, none with a Hubbard U, it put 14 formation energies 0.1 eV per atom below their measured enthalpies, and made volumes 5% too small, on average. Its competing phases and elements may have used any of our builds. Put on one zero, their energies agreed within 0.13 meV per atom in nine of ten, but about one magnetic run in fifty ended in another state."}, "notes": ["The hull is built from a list of measured and predicted phases of these elements, in the same method. Most of those were relaxed by a learned potential and then loosely by DFT, which in a few left the potential's cell as it was.", "The formation energy leaves out zero-point energy, which matters with so much hydrogen.", "An organic compound can lie far above the hull and still keep, since its bonds change only over high barriers.", "The groups are judged by their atoms' distances, and leave out bonds to metals.", "A label such as H1 counts that element's sites, in the structure's order.", "The formation energy is relative to fcc Ca, H₂ molecules, graphite and O₂ molecules.", "Our list of phases has no other structure of this formula, so none was compared.", "The gap in r²SCAN+rVV10 is typically 20 to 30% too narrow, by our tests."], "structure": {"cell": {"a": 11.066, "b": 6.631, "c": 11.756, "beta": 98.19}, "sites": [["Ca", "4e", 0.0589, 0.1179, 0.1945], ["H", "4e", 0.1607, 0.5498, 0.9126], ["H", "4e", 0.1686, 0.1854, 0.4353], ["H", "4e", 0.353, 0.0977, 0.7609], ["H", "4e", 0.4197, 0.5878, 0.4692], ["H", "4e", 0.4073, 0.2012, 0.4408], ["H", "4e", 0.4391, 0.5505, 0.7929], ["C", "4e", 0.1513, 0.6175, 0.1881], ["C", "4e", 0.1855, 0.5955, 0.5108], ["C", "4e", 0.2733, 0.6385, 0.1511], ["C", "4e", 0.292, 0.7145, 0.57], ["C", "4e", 0.3698, 0.5165, 0.1992], ["C", "4e", 0.4068, 0.6941, 0.5364], ["C", "4e", 0.4854, 0.5427, 0.1686], ["C", "4e", 0.5034, 0.6863, 0.0862], ["O", "4e", 0.085, 0.7273, 0.6889], ["O", "4e", 0.1163, 0.0512, 0.7204], ["O", "4e", 0.1148, 0.6917, 0.4365], ["O", "4e", 0.1737, 0.0869, 0.0374], ["O", "4e", 0.1755, 0.081, 0.3782]], "relaxed_in": "r²SCAN+rVV10", "before_relaxation": {"source": "a measured one from the Crystallography Open Database", "space_group": "P2_1/c", "cell": {"a": 11.202, "b": 6.677, "c": 11.984, "beta": 98.91}, "sites": [["Ca", "4e", 0.0576, 0.1192, 0.1938], ["H", "4e", 0.1642, 0.5156, 0.9135], ["H", "4e", 0.1688, 0.1755, 0.4257], ["H", "4e", 0.3507, 0.0809, 0.7486], ["H", "4e", 0.4136, 0.6012, 0.4867], ["H", "4e", 0.4285, 0.2021, 0.4306], ["H", "4e", 0.4592, 0.5353, 0.7983], ["C", "4e", 0.1481, 0.6195, 0.1867], ["C", "4e", 0.1828, 0.594, 0.5124], ["C", "4e", 0.2686, 0.6401, 0.1507], ["C", "4e", 0.2871, 0.7141, 0.572], ["C", "4e", 0.3635, 0.5184, 0.1974], ["C", "4e", 0.4009, 0.6951, 0.541], ["C", "4e", 0.4768, 0.5438, 0.1683], ["C", "4e", 0.4952, 0.6861, 0.0896], ["O", "4e", 0.0849, 0.7258, 0.6919], ["O", "4e", 0.1121, 0.0485, 0.7146], ["O", "4e", 0.1155, 0.6849, 0.4359], ["O", "4e", 0.1701, 0.0854, 0.0412], ["O", "4e", 0.1763, 0.0881, 0.3756]]}}, "values": {"formation_energy_eV_per_atom": -0.831, "energy_above_hull_meV_per_atom": 144, "cohesive_energy_eV_per_atom": 5.44, "band_gap_eV": 3.94, "gap_is_direct": false, "least_direct_gap_eV": 3.98, "density_g_per_cm3": 1.73, "volume_Å3_per_atom": 10.67, "magnetic_order": "none", "covalent_groups_of_non_metals_per_formula_unit": {"H2O": 1, "C8H4O4": 1}, "dimensions_of_bonding": 2, "is_polar": false, "nearest_neighbours_Å": {"H–O": 0.97, "H–C": 1.08, "C–O": 1.26, "C–C": 1.39, "Ca–O": 2.29}, "neighbours": {"Ca": "7 O at 2.29 to 2.56 Å", "H1 and H2": "1 O at 0.97 to 0.98 Å, facing 1 O at 1.82 to 1.92 Å (O–H···O 164 to 171°)", "H3, H4, H5 and H6": "1 C at 1.08 to 1.09 Å", "C1 and C2": "2 O at 1.26 Å (121 to 126° apart) and 1 C at 1.48 to 1.50 Å", "C3 and C4": "3 C at 1.39 to 1.50 Å", "C5, C6, C7 and C8": "1 H at 1.08 to 1.09 Å and 2 C at 1.39 Å (C–C–C 120°)", "O1 and O2": "1 C at 1.26 Å and 2 Ca at 2.29 to 2.56 Å", "O3 and O4": "1 C at 1.26 Å and 1 Ca at 2.34 to 2.40 Å", "O5": "2 H at 0.97 and 0.98 Å (108° apart) and 1 Ca at 2.37 Å"}, "shortest_distances_of_other_pairs_Å": {"Ca–C": 2.87, "Ca–Ca": 3.86}, "lowest_mixture_of_other_formulas": [{"formula": "CaCO3·6H2O", "space_group": "C2/c", "share_of_atoms": 0.383, "formation_energy_eV_per_atom": -1.38, "structure_is_from": "the Materials Project"}, {"formula": "C", "share_of_atoms": 0.325}, {"formula": "CaCO3", "space_group": "Pnma", "share_of_atoms": 0.167, "formation_energy_eV_per_atom": -2.484, "structure_is_from": "the Materials Project"}, {"formula": "CH4", "space_group": "I-43m", "share_of_atoms": 0.125, "formation_energy_eV_per_atom": -0.258, "structure_is_from": "the Materials Project"}], "energy_above_that_mixture_meV_per_atom": 144}, "measured": ["Measured at an unlisted temperature: a = 11.202 Å, b = 6.677 Å, c = 11.984 Å and β = 98.91° (Zhang et al., Crystal Growth & Design, 2012; COD 4506271). The relaxed volume is 3.6% smaller. In the measured cell, the relaxed fractional coordinates put every atom but H within 0.11 Å of its measured place, and every H within 0.29 Å. A measured place of H is often rough, above all where it was found with X-rays, which hardly see H and put it too near the atom that it is bonded to."], "notes_on_the_results": {"notes": ["DFT reaches this structure both by itself and after a learned potential has taken the relaxation's first steps. No distortion of lower symmetry was looked for, except any that an order of spins or orbitals brings, so the crystal may be unstable against one.", "Through its 7 O, Ca shares edges with 2 Ca. That count leaves out C.", "The strongest bonds, judged by their lengths, form layers, and the shortest contact between those is H–H at 2.16 Å. Between atoms other than H it is C–C at 3.19 Å.", "No moments survive from a start with parallel spins.", "The band gap is indirect, from a point near k = (0.33, 0, 0.33) to a point near k = (0.04, 0.36, −0.04). The least direct gap lies at a point near k = (0.09, 0.32, 0.15). Here k is in the reciprocal axes of the conventional cell."]}, "run_times": {"relaxation_and_ground_state": ["The learned potential PET-MAD, first guess at the structure, which DFT may not use (80 atoms): 39 s on 4 vCPUs (AMD EPYC).", "r²SCAN+rVV10 single point, 2 runs (80 atoms, 12 k-points, spin-polarised): 15 to 21 s each on 16 vCPUs (AMD EPYC).", "r²SCAN+rVV10 relaxation, 4 runs (80 atoms): from 20 s (12 k-points, 5 steps) to 42 s (12 k-points, 12 steps) on 16 vCPUs (AMD EPYC), summing to 1.9 min.", "r²SCAN+rVV10 single point with band energies, 3 runs (80 atoms, 12 k-points): from 19 s (bands at 15 k-points) to 40 s (bands at 60 k-points) on 16 vCPUs (AMD EPYC), summing to 90 s.", "Together these used 67 vCPU-minutes."]}}